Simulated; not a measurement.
{"formula": "LaFeC2", "space_group": "Cc", "property": "relaxed structure and formation energy", "method": {"name": "r²SCAN", "program": "dft", "known_error": "On magnetic metals in our tests, it missed measured formation enthalpies by 0.08 eV per atom and volumes by 2% on average. Its competing phases and elements may have used any of our builds. Put on one zero, their energies agreed within 0.13 meV per atom in nine of ten, but about one magnetic run in fifty ended in another state."}, "notes": ["A learned potential took the relaxation's first steps, and DFT finished it. No distortion of lower symmetry was looked for, except any that an order of spins or orbitals brings, so the crystal may be unstable against one.", "The hull is built from a list of measured and predicted phases of these elements, in the same method. Most of those were relaxed by a learned potential and then loosely by DFT, which in a few left the potential's cell as it was.", "In our tests the cohesive energies of 22 transition metals missed by 0.4 eV per atom on average, and a compound carries its elements' errors in proportion.", "A label such as C1 counts that element's sites, in the structure's order.", "The formation energy is relative to double hcp La, ferromagnetic bcc Fe and graphite.", "r²SCAN puts the magnetic metals Cr, Fe and Co too low in energy beside many of their compounds, so one that has been made can seem unstable, most of all where that element is among its competing phases. In our tests, the formation energies of CoSb, Co₂P, Zr₂Co, HfCo₂, FeGe, FeSi and Cr₃Si lay about 0.1 to 0.2 eV per atom above measured ones, but those of Pt's alloys with Cr or Fe (CrPt₃, FePt, FePt₃ and Fe₃Pt) lay about as far below.", "r²SCAN can give a metal moments that are too large, or that the real one lacks, and can choose the wrong order."], "caution": "Some of these results are doubtful; see the notes after them.", "structure": {"cell": {"a": 5.508, "b": 5.514, "c": 7.532, "beta": 102.38}, "sites": [["La", "4a", 0, 0.0785, 0], ["Fe", "4a", 0.0445, 0.4372, 0.7048], ["C", "4a", 0.3261, 0.184, 0.7823], ["C", "4a", 0.473, 0.0748, 0.9354]], "relaxed_in": "r²SCAN", "before_relaxation": {"source": "a calculated one from the Open Quantum Materials Database", "space_group": "Cc", "cell": {"a": 5.487, "b": 5.477, "c": 7.444, "beta": 102.17}, "sites": [["La", "4a", 0, 0.0748, 0], ["Fe", "4a", 0.0525, 0.4324, 0.697], ["C", "4a", 0.3265, 0.1827, 0.7758], ["C", "4a", 0.4756, 0.0768, 0.9312]]}}, "values": {"formation_energy_eV_per_atom": -0.202, "energy_above_hull_meV_per_atom": 41, "cohesive_energy_eV_per_atom": 6.16, "band_gap_eV": 0.0, "states_at_fermi_level_per_eV_per_atom": 0.05, "unenhanced_sommerfeld_coefficient_mJ_per_K2_per_mol_of_atoms": 0.12, "density_g_per_cm3": 6.5, "volume_Å3_per_atom": 13.96, "magnetic_order": "antiferromagnetic", "kind_of_order_is_decided_in_this_method": true, "net_moment_μB_per_formula_unit": 0.0, "dimensions_of_bonding": 3, "is_polar": true, "nearest_neighbours_Å": {"C–C": 1.4, "Fe–C": 1.98, "La–C": 2.74}, "neighbours": {"La": "8 C at 2.74 to 2.86 Å and 6 Fe (1 at 3.02, 3 at 3.07 and 2 at 3.22 Å)", "Fe": "4 C (2 at 1.98, 1 at 2.01 and 1 at 2.08 Å) and 6 La (1 at 3.02, 3 at 3.07 and 2 at 3.22 Å)", "C1": "1 C at 1.40 Å, 2 Fe at 1.98 and 2.08 Å and 4 La at 2.74 to 2.86 Å", "C2": "1 C at 1.40 Å, 2 Fe at 1.98 and 2.01 Å and 4 La at 2.75 to 2.84 Å"}, "shortest_distances_of_other_pairs_Å": {"Fe–Fe": 3.83, "La–La": 3.86}, "lowest_mixture_of_other_formulas": [{"formula": "LaC2", "space_group": "C2/c", "share_of_atoms": 0.75, "formation_energy_eV_per_atom": -0.324, "structure_is_from": "Alexandria"}, {"formula": "Fe", "share_of_atoms": 0.25}], "energy_above_that_mixture_meV_per_atom": 41}, "notes_on_the_results": {"notes": ["The states at the Fermi level are averaged over about 0.1 eV. Its bands overlap so little that this average may be what gives it most of them, so they and the Sommerfeld coefficient are only rough.", "Through its 8 C, La shares faces with 4 La, edges with 2 La and 8 Fe, and corners with 8 La. Through its 4 C, Fe shares edges with 8 La, and corners with 4 Fe (Fe–C–Fe 147°).", "Another structure of this formula, one built by analogy in space group Amm2, lies 12 meV per atom below the crystal. That structure has a formation energy of −0.214 eV per atom and 14.3 Å³ per atom, and is listed with 4 atoms in its primitive cell. On its own mesh of k-points, that structure's gap is 0.1 eV in r²SCAN (a full calculation may find another magnetic order, and a gap that differs by about 1 eV).", "The LaC₂ in the mixture lies 2 meV per atom below a measured form, which is in space group I4/mmm (COD 4124622).", "The relaxed crystal is itself among the listed phases, one built by analogy with a form of LaCoC₂.", "It has no gap, as the valence and conduction bands overlap, by at least 0.03 eV."]}, "run_times": {"relaxation_and_ground_state": ["The learned potential PET-OMat, first guess at the structure, which DFT may not use (8 atoms): 9 s on 4 vCPUs (AMD EPYC).", "r²SCAN single point, 2 runs (8 atoms): 17 s (400 k-points, light settings) and 18 s (96 k-points, spin-polarised) on 4 vCPUs (AMD EPYC).", "r²SCAN single point, 23 runs (spin-polarised): from 11 s (8 atoms, 400 k-points, light settings) to 41 s (8 atoms, 800 k-points) on 16 vCPUs (AMD EPYC), summing to 8.2 min.", "r²SCAN relaxation, 4 runs (spin-polarised): from 30 s (8 atoms, 392 k-points, 7 steps) to 36 s (16 atoms, 200 k-points, 7 steps) on 16 vCPUs (AMD EPYC), summing to 2.2 min.", "r²SCAN single point with band energies, 3 runs (8 atoms, 800 k-points, spin-polarised): from 41 s (bands at 34 k-points) to 66 s (bands at 968 k-points) on 16 vCPUs (AMD EPYC), summing to 2.7 min.", "Together these used 3.5 vCPU-hours."]}}